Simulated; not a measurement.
{"formula": "CaY2O4", "space_group": "Cmcm", "property": "band gap under pressure", "method": {"name": "r²SCAN, from cells of slightly less and more volume with the shape and atoms relaxed, at 0 K", "program": "dft", "known_error": "In our tests of r²SCAN on nine mostly stiff crystals without moments, the gap's dE/d ln V was on average 1.0 eV from the measured one and its dE/dP 7 meV per GPa, though a soft crystal's error per GPa can be many times that."}, "notes": ["The remaining notes are on the crystal's structure and ground state.", "The gap in r²SCAN is typically 20 to 30% too narrow, by our tests."], "caution": "The crystal's structure or ground state is in some doubt; see the notes after the results.", "values": {"gap_slope_with_pressure_meV_per_GPa": -14.2, "gap_slope_with_log_volume_eV": 1.83, "least_direct_gap_slope_with_log_volume_eV": 1.74, "hydrostatic_bulk_modulus_GPa": 129}, "structure": {"cell": {"a": 3.299, "b": 10.991, "c": 10.884}, "sites": [["Ca", "4c", 0, 0.1122, 0.25], ["Y", "8f", 0, 0.3677, 0.0745], ["O", "4a", 0, 0, 0], ["O", "4c", 0, 0.4673, 0.25], ["O", "8f", 0, 0.2673, 0.6133]], "relaxed_in": "r²SCAN", "starting_structure": "a calculated one from the Materials Project"}, "ground_state": {"method": "r²SCAN", "program": "dft", "energy_above_hull_meV_per_atom": 74, "band_gap_eV": 3.69, "magnetic_order": "none"}, "notes_on_the_results": {"notes": ["With 2% less and more volume (steps of 0.02 in ln V), and the shape and atoms relaxed, the pressure changes by +2.71 and −2.46 GPa, which is a bulk modulus of 129 GPa. Each 1% of volume changes a by 0.32%, b by 0.26% and c by 0.42%.", "The r²SCAN gap changes by −36 meV when squeezed and by +37 meV when stretched, so dE/d ln V is 1.83 eV and dE/dP is −14.2 meV per GPa.", "The least direct gap changes by −34 meV when squeezed and by +35 meV when stretched, so its dE/d ln V is 1.74 eV and its dE/dP is −13.5 meV per GPa.", "The remaining notes are on the crystal's structure and ground state.", "Another structure of this formula, one from the Materials Project in space group Fd-3m, lies 17 meV per atom below the crystal."]}, "run_times": {"this_property": ["r²SCAN relaxation in a fixed cell, 6 runs (14 atoms, 192 k-points): from 12 s (2 steps) to 17 s (4 steps) on 16 vCPUs (AMD EPYC), summing to 88 s.", "r²SCAN single point with band energies, 3 runs (14 atoms, 81 k-points, bands at 28 k-points): 19 to 20 s each on 4 vCPUs (AMD EPYC), summing to 58 s.", "Together these used 27 vCPU-minutes."]}}